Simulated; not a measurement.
{"formula": "Zr3RuRh2", "space_group": "P4/mmm", "property": "optical response and colour of a metal", "method": {"name": "r²SCAN", "program": "dft", "known_error": "In our tests on 21 metals, its reflectance near 633 nm missed the measured one by 4 percentage points in the median, but by 19 to 28 in copper, TiN and AuAl₂, and in an earlier test by 38 in VN."}, "notes": ["The spectrum is that of independent particles, without local fields or spin–orbit coupling. The free electrons' damping isn't calculated, but taken as 0.1 eV. The transitions between bands are smeared by 0.1 eV, and their lifetimes, which would smooth peaks and dips, are left out.", "A reflectance is a flat surface's at normal incidence, and the colour is that of its mirror reflection in daylight. They and ε are means over polarisations. The film is free-standing and has that mean ε, and the sunlight is AM1.5G. The sphere is far smaller than the wavelength, and a value for a range is a mean over photon energy. The dip is the lowest clear local minimum from 390 to 750 nm, and its place is only rough.", "The lowest plasmon is taken as the first energy at which ε₁ rises through zero with an ε₂ under 2, or under 5 if that zero is sharp. The strongest peak of energy loss can lie far higher. Over 8 eV ε₁ often grazes zero, so the plasmon can be many eV wide, and another zero could have counted. Its energy hasn't been tested against measurement."], "values": {"unscreened_plasma_energy_of_free_electrons_eV": 5.43, "polarisation_of_plasmon_and_onset": "none, as they are those of the mean ε", "lowest_plasmon_eV": 11.45, "interband_onset_eV": null, "reflectance_percent": {"450 nm": 41, "550 nm": 41, "633 nm": 50, "650 nm": 51}, "permittivity_at_633_nm": {"ε1": -1.4, "ε2": 14}, "dip_in_reflectance": {"wavelength_nm": 520, "reflectance_percent": 39}, "interband_ε2": {"0.5 eV": 73, "0.75 eV": 39, "1 eV": 24, "1.25 eV": 18, "1.5 eV": 16, "2 eV": 13, "3 eV": 14, "5 eV": 13}, "plasmonic_quality_−ε1/ε2_at_633_nm": 0.1, "colour_CIELAB": {"L*": 71, "a*": 7, "b*": 3, "C*": 7}, "sunlight_absorbed_by_an_opaque_piece_percent": 42, "daylight_through_a_10_nm_film_percent": 36, "width_of_hyperbolic_range_eV": 0.0, "absorption_of_a_small_sphere_in_water_um2_per_um3": {"400 to 700 nm": 15, "700 to 1350 nm": 6.6}, "mean_interband_ε2_from_800_to_2500_nm": 31}, "structure": {"cell": {"a": 3.269, "c": 9.841}, "sites": [["Zr", "1a", 0, 0, 0], ["Zr", "2g", 0, 0, 0.3346], ["Ru", "1d", 0.5, 0.5, 0.5], ["Rh", "2h", 0.5, 0.5, 0.1672]], "relaxed_in": "r²SCAN", "starting_structure": "a calculated one from the Alexandria database"}, "ground_state": {"method": "r²SCAN", "program": "dft", "energy_above_hull_meV_per_atom": 53, "magnetic_order": "none"}, "notes_on_the_results": {"notes": ["The free electrons' plasma energy is 5.43 eV (5.4 across c and 5.5 along c). The mean ε₁ first rises through zero at 2.09 eV, but with an ε₂ of 12 that is too damped to count as a plasmon. The lowest zero that is sharp, or has little loss, is the plasmon at 11.45 eV.", "Up to 8 eV, the mean ε₂ of the transitions between bands has a local peak of 22 at 3.9 eV. It is already over 1 at 0.3 eV, the lowest energy that is looked at, so no onset is given. A clear window, in which it stays under 1 just above the plasmon, is looked for only where the plasmon lies under 5 eV.", "Between 0.5 and 5 eV, a small sphere of it in water absorbs with its most prominent peak at 2.19 eV, where its cross-section for each volume is 17 μm² per μm³ and ε is 1.6 + 10i for the polarisation that absorbs most. By 5 eV that cross-section has risen further, to 42. The sphere's plasmon needs ε₁ near −3.5 and a small ε₂."]}, "run_times": {"this_property": ["r²SCAN single point with independent-particle optics (6 atoms, 588 k-points, 147-point k-mesh for the optics, 107 bands, k·p interpolation between the k-points): 60 s on 4 vCPUs (AMD EPYC)."]}}